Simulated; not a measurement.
{"formula": "Y2MnRu3", "space_group": "R-3m", "property": "magnetocrystalline anisotropy and orbital moments", "method": {"name": "r²SCAN with spin–orbit coupling, in the projected form, by second variation, summed by tetrahedra", "program": "dft", "known_error": "On 20 ferromagnetic metals in our tests, given their measured structures and orders, it had the measured easy direction for 16 and the anisotropy constant within a factor of two for 10, but another order can reverse its sign. r²SCAN has no unique form for spins that can tilt. On 60 random magnets with small cells, in the DFT code but with smearing, older PAW data and coarser k-meshes, the spin–orbit part in its multicollinear form, which we trust less, differed from the projected form's by a median of 21%, and had the other sign for 6. In the projected form, second variation came within 10% of self-consistent runs for 56 of the 58 of those that had both."}, "notes": ["The anisotropy is for 0 K, and includes the dipolar energy. We haven't tested the orbital moments against measurements.", "The remaining notes are on the crystal's structure and ground state.", "r²SCAN can give a metal moments that are too large, or that the real one lacks, and can choose the wrong order."], "structure": {"cell": {"a": 5.362, "c": 12.888}, "sites": [["Y", "6c", 0, 0, 0.3765], ["Mn", "3a", 0, 0, 0], ["Ru", "9d", 0.5, 0, 0.5]], "relaxed_in": "r²SCAN", "starting_structure": "a calculated one from the Alexandria database"}, "values": {"anisotropy_constant_MJ_per_m3": -2.75, "anisotropy_energy_meV_per_magnetic_atom": -1.8, "easy_plane_at_right_angles_to": "c", "direction_is_clear_of_the_k_point_error": true, "field_that_turns_it_out_of_the_plane_T": 25, "spin_magnetisation_T": 0.28, "orbital_moments_μB": {"spins along c": {"Y": -0.005, "Mn": 0.008, "Ru": 0.009}, "spins along a": {"Y": 0.005, "Mn": 0.023, "Ru": 0.018}}}, "ground_state": {"method": "r²SCAN", "program": "dft", "energy_above_hull_meV_per_atom": 0, "magnetic_order": "ferromagnetic"}, "notes_on_the_results": {"notes": ["Spin–orbit coupling is added to the collinear state by second variation. In r²SCAN the spin moments within atomic spheres are Y −0.06, Mn 3.58, Ru −0.30 μB. The magnetic atoms are taken to be those of Mn.", "The spins lie in the plane at right angles to c. Along c they cost 1.84 meV per magnetic atom more, so K = −2.75 MJ/m³, to within about 0.18 from the k-points and how they are summed.", "In meV per magnetic atom, the energy along a less that along c is made of −1.57 from spin–orbit coupling in second variation with smearing, −0.25 from removing the smearing and −0.03 from the dipolar fields between the atoms (without a sample's shape). Half the change in each element's spin–orbit energy is Y +0.05, Mn −0.13, Ru −1.40. That splits what two elements cause together equally between them, and would add up to the first part if second order were exact.", "Orbital moments are means over a site's atoms, projected on orthogonalised (Löwdin) atomic orbitals, in second variation, and positive where parallel to the atom's spin.", "As a magnet it has no easy axis, and so no magnetic hardness.", "The dipolar part is summed over the spin density of the run without spin–orbit coupling. It leaves out each atom's field on itself, taking an atom to be all the points that lie nearest to it.", "In its projected form, r²SCAN sees the spin density only along the direction that is being tested, so a tilt of the spins away from that direction has no exchange field.", "The finest k-mesh has 9,261 points. The directions' energies are summed on it by tetrahedra, which have no smearing but converge more slowly with the k-mesh. The density, the spin and orbital moments and the elements' shares have a Gaussian smearing of 0.1 eV. The PAW data and the cutoff, of 528 eV, are the defaults of the DFT code."]}, "run_times": {"this_property": ["r²SCAN single point (6 atoms, 7×7×7 k-mesh, spin-polarised): 13 s on 4 vCPUs (Intel Xeon).", "NumPy and SciPy, dipolar sum over the spin density: 2 s on 4 vCPUs (Intel Xeon).", "r²SCAN single point with force-theorem magnetic anisotropy, continued from the converged state, 2 runs (6 atoms, 7×7×7 k-mesh, spin-polarised): 94 s (14×14×14 k-mesh for the non-self-consistent bands) and 3.6 min (21×21×21 k-mesh for the non-self-consistent bands) on 4 vCPUs (Intel Xeon).", "Together these used 22 vCPU-minutes."]}}